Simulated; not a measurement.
{"formula": "LiZnPO4", "space_group": "Pna2_1", "property": "phonon spectrum", "method": {"name": "harmonic phonons by finite displacements in r²SCAN", "program": "The DFT code for the forces and phonopy 4.13 for the interpolation, with our own scripts for the force constants and sums", "known_error": "In our tests of r²SCAN on insulators without moments, the highest optical frequency at Γ, without any longitudinal shift, was typically 1.3% from the measured one (91 crystals) and the entropy at 298 K 1.2% (62), with nine in ten within about 6 and 4%, but one soft polar mode was 30% too low."}, "notes": ["The force constants are from frozen waves at 12 distinct wavevectors, on a superlattice that is at least 13 Å across.", "The LO–TO splitting is from Born charges and ε∞ found by perturbation theory with r²SCAN.", "The optical frequencies at Γ are without the shift of the longitudinal modes.", "The sums over the modes are given whether or not the crystal survives to each temperature, and leave out anharmonicity and thermal expansion.", "An instability between the calculated wavevectors could be missed, as could a weak one to a uniform strain.", "The Debye temperature is that of a Debye spectrum with the same mean frequency, and can lie far from the usual one, which rests on the sound waves.", "The dispersion's lines are in the reciprocal axes of the conventional cell, and run from Γ up to the wave that doubles the primitive cell. A point with * is interpolated, which is least sure for the lowest branches, and can make a real mode imaginary. At ζ = 0 the longitudinal modes have their shift for that direction.", "Wavevectors q are in the reciprocal axes of the conventional cell.", "The remaining notes are on the crystal's structure and ground state.", "The gap in r²SCAN is typically 20 to 30% too narrow, by our tests."], "structure": {"cell": {"a": 10.007, "b": 4.96, "c": 6.652}, "sites": [["Li", "4a", 0.1546, 0.1848, 0], ["Zn", "4a", 0.1551, 0.1851, 0.5004], ["P", "4a", 0.0935, 0.6833, 0.7502], ["O", "4a", 0.0559, 0.2433, 0.2519], ["O", "4a", 0.1143, 0.3749, 0.7492], ["O", "4a", 0.1594, 0.7988, 0.5588], ["O", "4a", 0.1603, 0.8003, 0.94]], "relaxed_in": "r²SCAN", "starting_structure": "a calculated one from the Materials Project"}, "values": {"has_imaginary_modes": false, "highest_frequency_cm-1": 1152, "optical_frequencies_at_gamma_cm-1": [73, 86, 91, 93, 106, 115, 122, 126, 139, 143, 148, 159, 166, 166, 172, 173, 183, 201, 204, 205, 221, 267, 267, 273, 276, 302, 305, 322, 323, 355, 357, 368, 368, 375, 379, 386, 399, 401, 405, 408, 409, 428, 430, 432, 433, 437, 449, 450, 461, 525, 531, 531, 543, 557, 562, 563, 565, 605, 606, 610, 623, 626, 637, 649, 650, 957, 957, 959, 960, 1005, 1012, 1021, 1025, 1027, 1028, 1035, 1045, 1045, 1075, 1090, 1147], "highest_longitudinal_frequency_at_gamma_cm-1": 1152, "frequencies_at_zone_boundary_cm-1": {"q = (1/2, 0, 0)": [43, 43, 55, 55, 85, 85, 102, 102, 125, 125, 128, 128, 140, 140, 160, 160, 172, 172, 181, 181, 203, 203, 216, 216, 267, 267, 271, 271, 310, 310, 321, 321, 360, 360, 367, 367, 378, 378, 395, 395, 404, 404, 422, 422, 428, 428, 434, 434, 451, 451, 457, 457, 530, 530, 539, 539, 560, 560, 565, 565, 607, 607, 623, 623, 632, 632, 650, 650, 957, 957, 960, 960, 1008, 1008, 1024, 1024, 1029, 1029, 1040, 1040, 1079, 1079, 1148, 1148], "q = (0, 0, 1/2)": [74, 74, 80, 80, 83, 83, 86, 86, 121, 121, 133, 133, 153, 153, 155, 155, 178, 178, 181, 181, 207, 207, 215, 215, 267, 267, 281, 281, 301, 301, 311, 311, 356, 356, 362, 362, 382, 382, 385, 385, 403, 403, 412, 412, 423, 423, 428, 428, 443, 443, 470, 470, 529, 529, 539, 539, 561, 561, 569, 569, 609, 609, 612, 612, 648, 648, 659, 659, 958, 958, 958, 958, 1012, 1012, 1017, 1017, 1027, 1027, 1042, 1042, 1104, 1104, 1117, 1117], "q = (1/2, 0, 1/2)": [74, 74, 74, 74, 89, 89, 89, 89, 129, 129, 129, 129, 157, 157, 157, 157, 174, 174, 174, 174, 211, 211, 211, 211, 273, 273, 273, 273, 305, 305, 305, 305, 361, 361, 361, 361, 384, 384, 384, 384, 409, 409, 409, 409, 427, 427, 427, 427, 452, 452, 452, 452, 535, 535, 535, 535, 565, 565, 565, 565, 610, 610, 610, 610, 653, 653, 653, 653, 958, 958, 958, 958, 1013, 1013, 1013, 1013, 1035, 1035, 1035, 1035, 1112, 1112, 1112, 1112], "q = (0, 1/2, 0)": [80, 80, 90, 90, 103, 103, 106, 106, 124, 124, 130, 130, 148, 148, 157, 157, 160, 160, 161, 161, 198, 198, 207, 207, 270, 270, 278, 278, 292, 292, 315, 315, 351, 351, 363, 363, 370, 370, 381, 381, 408, 408, 418, 418, 432, 432, 440, 440, 456, 456, 466, 466, 530, 530, 541, 541, 558, 558, 572, 572, 619, 619, 625, 625, 633, 633, 644, 644, 959, 959, 960, 960, 1025, 1025, 1039, 1039, 1040, 1040, 1048, 1048, 1086, 1086, 1111, 1111], "q = (0, 1/2, 1/2)": [84, 84, 92, 92, 104, 104, 111, 111, 124, 124, 134, 134, 140, 140, 155, 155, 164, 164, 175, 175, 192, 192, 218, 218, 269, 269, 281, 281, 298, 298, 310, 310, 343, 343, 363, 363, 366, 366, 390, 390, 402, 402, 420, 420, 432, 432, 440, 440, 448, 448, 456, 456, 525, 525, 542, 542, 559, 559, 569, 569, 618, 618, 625, 625, 643, 643, 649, 649, 959, 959, 960, 960, 1024, 1024, 1026, 1026, 1051, 1051, 1054, 1054, 1087, 1087, 1102, 1102], "q = (1/2, 1/2, 0)": [90, 90, 95, 95, 104, 104, 105, 105, 122, 122, 131, 131, 149, 149, 153, 153, 159, 159, 165, 165, 196, 196, 203, 203, 268, 268, 275, 275, 300, 300, 305, 305, 356, 356, 361, 361, 372, 372, 384, 384, 413, 413, 418, 418, 434, 434, 438, 438, 459, 459, 460, 460, 534, 534, 538, 538, 558, 558, 572, 572, 619, 619, 626, 626, 633, 633, 644, 644, 960, 960, 960, 960, 1029, 1029, 1037, 1037, 1041, 1041, 1048, 1048, 1084, 1084, 1112, 1112], "q = (1/2, 1/2, 1/2)": [97, 97, 102, 102, 104, 104, 109, 109, 123, 123, 125, 125, 145, 145, 147, 147, 165, 165, 172, 172, 194, 194, 216, 216, 271, 271, 285, 285, 290, 290, 307, 307, 349, 349, 360, 360, 365, 365, 392, 392, 409, 409, 422, 422, 430, 430, 436, 436, 449, 449, 455, 455, 526, 526, 541, 541, 563, 563, 563, 563, 620, 620, 624, 624, 644, 644, 647, 647, 959, 959, 960, 960, 1027, 1027, 1028, 1028, 1048, 1048, 1055, 1055, 1091, 1091, 1097, 1097]}, "dispersion_cm-1": {"(ζ, 0, 0)": {"ζ = 0": [0, 0, 0, 73, 86, 91, 94, 106, 115, 122, 126, 139, 143, 148, 159, 165, 166, 171, 173, 187, 201, 205, 217, 221, 267, 273, 273, 276, 302, 305, 322, 326, 355, 357, 368, 372, 375, 384, 386, 399, 405, 408, 409, 427, 428, 430, 433, 437, 449, 450, 454, 466, 531, 531, 534, 543, 557, 562, 564, 565, 606, 610, 621, 623, 626, 637, 650, 650, 957, 957, 959, 960, 1005, 1012, 1021, 1025, 1027, 1031, 1035, 1045, 1075, 1083, 1147, 1149], "ζ = 1/4*": [22, 28, 44, 64, 79, 91, 99, 111, 115, 122, 129, 137, 139, 144, 159, 162, 170, 172, 175, 185, 202, 204, 216, 219, 267, 270, 272, 273, 304, 312, 318, 325, 357, 358, 367, 370, 375, 381, 390, 399, 404, 405, 415, 427, 428, 430, 434, 436, 449, 453, 453, 463, 530, 531, 536, 542, 558, 561, 564, 565, 606, 609, 622, 623, 628, 636, 650, 650, 957, 957, 959, 960, 1006, 1011, 1022, 1026, 1027, 1031, 1036, 1044, 1076, 1082, 1148, 1149], "ζ = 1/2": [43, 43, 55, 55, 85, 85, 102, 102, 125, 125, 128, 128, 140, 140, 160, 160, 172, 172, 181, 181, 203, 203, 216, 216, 267, 267, 271, 271, 310, 310, 321, 321, 360, 360, 367, 367, 378, 378, 395, 395, 404, 404, 422, 422, 428, 428, 434, 434, 451, 451, 457, 457, 530, 530, 539, 539, 560, 560, 565, 565, 607, 607, 623, 623, 632, 632, 650, 650, 957, 957, 960, 960, 1008, 1008, 1024, 1024, 1029, 1029, 1040, 1040, 1079, 1079, 1148, 1148]}, "(0, ζ, 0)": {"ζ = 0": [0, 0, 0, 73, 87, 91, 93, 106, 115, 122, 126, 139, 143, 148, 159, 165, 170, 171, 173, 183, 201, 204, 205, 237, 267, 267, 273, 285, 302, 305, 322, 323, 355, 357, 368, 368, 376, 379, 386, 399, 401, 405, 409, 411, 428, 432, 433, 437, 448, 450, 461, 478, 525, 531, 535, 543, 557, 563, 563, 565, 605, 610, 623, 626, 627, 637, 649, 651, 957, 958, 959, 960, 1005, 1021, 1025, 1027, 1028, 1035, 1045, 1045, 1075, 1090, 1112, 1152], "ζ = 1/4": [44, 55, 86, 89, 91, 100, 100, 112, 115, 119, 123, 137, 143, 152, 156, 157, 166, 166, 170, 174, 197, 199, 202, 225, 263, 269, 277, 278, 296, 297, 317, 323, 350, 356, 366, 367, 372, 375, 382, 387, 405, 408, 414, 416, 428, 434, 438, 440, 451, 455, 463, 473, 526, 531, 536, 544, 557, 560, 567, 571, 610, 616, 626, 627, 629, 631, 647, 648, 958, 958, 960, 960, 1014, 1026, 1030, 1031, 1036, 1039, 1045, 1051, 1078, 1090, 1105, 1136], "ζ = 1/2": [80, 80, 90, 90, 103, 103, 106, 106, 124, 124, 130, 130, 148, 148, 157, 157, 160, 160, 161, 161, 198, 198, 207, 207, 270, 270, 278, 278, 292, 292, 315, 315, 351, 351, 363, 363, 370, 370, 381, 381, 408, 408, 418, 418, 432, 432, 440, 440, 456, 456, 466, 466, 530, 530, 541, 541, 558, 558, 572, 572, 619, 619, 625, 625, 633, 633, 644, 644, 959, 959, 960, 960, 1025, 1025, 1039, 1039, 1040, 1040, 1048, 1048, 1086, 1086, 1111, 1111]}, "(0, 0, ζ)": {"ζ = 0": [0, 0, 0, 73, 86, 91, 93, 106, 115, 122, 126, 139, 143, 148, 159, 165, 166, 173, 183, 185, 201, 204, 205, 221, 267, 267, 273, 276, 302, 305, 323, 329, 355, 357, 368, 368, 375, 379, 386, 399, 401, 405, 408, 409, 428, 430, 432, 433, 449, 450, 461, 474, 525, 531, 531, 543, 558, 562, 563, 565, 605, 606, 612, 623, 637, 649, 650, 666, 957, 957, 959, 960, 1005, 1012, 1025, 1027, 1028, 1033, 1045, 1045, 1075, 1090, 1114, 1147], "ζ = 1/4*": [41, 42, 58, 82, 83, 89, 91, 104, 109, 126, 129, 141, 144, 151, 155, 159, 172, 180, 180, 183, 205, 206, 206, 220, 267, 267, 277, 278, 302, 303, 315, 321, 355, 358, 362, 366, 376, 383, 385, 392, 401, 405, 409, 413, 427, 428, 430, 431, 443, 446, 464, 473, 526, 531, 534, 543, 559, 562, 565, 566, 606, 608, 611, 617, 644, 650, 652, 664, 957, 958, 959, 959, 1007, 1013, 1022, 1022, 1026, 1035, 1036, 1046, 1093, 1094, 1111, 1138], "ζ = 1/2": [74, 74, 80, 80, 83, 83, 86, 86, 121, 121, 133, 133, 153, 153, 155, 155, 178, 178, 181, 181, 207, 207, 215, 215, 267, 267, 281, 281, 301, 301, 311, 311, 356, 356, 362, 362, 382, 382, 385, 385, 403, 403, 412, 412, 423, 423, 428, 428, 443, 443, 470, 470, 529, 529, 539, 539, 561, 561, 569, 569, 609, 609, 612, 612, 648, 648, 659, 659, 958, 958, 958, 958, 1012, 1012, 1017, 1017, 1027, 1027, 1042, 1042, 1104, 1104, 1117, 1117]}}, "density_of_states": {"bin_width_cm-1": 100, "percent_of_modes": [6, 19, 10, 13, 14, 10, 10, 0, 0, 5, 12, 3]}, "mean_frequency_cm-1": 473, "mean_frequency_by_element_cm-1": {"Li": 408, "Zn": 185, "P": 644, "O": 519}, "debye_temperature_of_the_mean_frequency_K": 908, "widest_gap_cm-1": 291, "branch_groups": [{"branches": 24, "range_cm-1": [0, 237], "kinetic_energy_percent": {"O": 49, "Zn": 37, "P": 11}}, {"branches": 8, "range_cm-1": [263, 329], "kinetic_energy_percent": {"O": 48, "Zn": 20, "P": 18, "Li": 14}}, {"branches": 20, "range_cm-1": [343, 478], "kinetic_energy_percent": {"Li": 47, "O": 45}}, {"branches": 4, "range_cm-1": [525, 544], "kinetic_energy_percent": {"O": 75, "P": 13, "Li": 12}}, {"branches": 4, "range_cm-1": [557, 573], "kinetic_energy_percent": {"O": 81, "P": 14}}, {"branches": 8, "range_cm-1": [605, 666], "kinetic_energy_percent": {"O": 78, "P": 16}}, {"branches": 4, "range_cm-1": [957, 961], "kinetic_energy_percent": {"O": 99}}, {"branches": 8, "range_cm-1": [1005, 1059], "kinetic_energy_percent": {"O": 58, "P": 42}}, {"branches": 4, "range_cm-1": [1075, 1152], "kinetic_energy_percent": {"O": 57, "P": 42}}], "zero_point_energy_meV_per_atom": 88.0, "vibrational_free_energy_meV_per_atom": {"50 K": 88, "100 K": 87, "200 K": 79, "298 K": 65, "600 K": -9, "1000 K": -160}, "vibrational_entropy_J_per_K_mol_atoms": {"50 K": 1.1, "100 K": 4.1, "200 K": 10.7, "298 K": 16.5, "600 K": 30.1, "1000 K": 41.7}, "isochoric_heat_capacity_J_per_K_mol_atoms": {"50 K": 2.5, "100 K": 6.5, "200 K": 12.7, "298 K": 16.6, "600 K": 21.8, "1000 K": 23.7}, "isochoric_specific_heat_at_298_K_J_per_g_K": 0.693, "mean_on_site_force_constant_N_per_m": {"Li": 72, "Zn": 188, "P": 1025, "O": 349}, "rms_displacement_along_one_axis_at_298_K_Å": {"Li": 0.111, "Zn": 0.092, "P": 0.078, "O": 0.099}, "rms_displacement_along_one_axis_at_0_K_Å": {"Li": 0.081, "Zn": 0.044, "P": 0.042, "O": 0.059}, "rms_displacement_by_axis_at_298_K_Å": {"Li": {"a": 0.116, "b": 0.111, "c": 0.107}, "Zn": {"a": 0.096, "b": 0.092, "c": 0.088}, "P": {"a": 0.077, "b": 0.077, "c": 0.078}, "O": {"a": 0.102, "b": 0.1, "c": 0.095}}}, "ground_state": {"method": "r²SCAN", "program": "dft", "energy_above_hull_meV_per_atom": 0, "magnetic_order": "none"}, "notes_on_the_results": {"notes": ["The zone's boundary is listed only where a wave doubles the cell. The softest mode there has 42% of its kinetic energy on Zn, 37% on O and 18% on P, and moves the atoms mostly along b."]}, "run_times": {"this_property": ["r²SCAN single point, 43 runs (28 atoms, 32 k-points): 19 to 26 s each on 4 vCPUs (AMD EPYC), summing to 17 min.", "r²SCAN single point, 232 runs: from 10 s (56 atoms, 16 k-points) to 70 s (112 atoms, 2×2×2 k-mesh) on 16 vCPUs, summing to 1.7 h.", "r²SCAN DFPT permittivity and Born charges with their ground state (28 atoms, 36 k-points, further k-points of its own for the field's response): 20 s on 16 vCPUs (AMD EPYC).", "phonopy, phonon spectrum and thermal properties from given force constants (28 atoms): 13 s on 4 vCPUs (Intel Xeon).", "phonopy, phonon density of states from given force constants (28 atoms): 2 s on 4 vCPUs (Intel Xeon).", "phonopy, phonon dispersion from given force constants (28 atoms): 2 s on 4 vCPUs (Intel Xeon).", "Together these used 29 vCPU-hours."]}}